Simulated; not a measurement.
{"formula": "Cu2HgGeSeS3", "space_group": "Cm", "property": "lattice thermal conductivity", "of": {"temperature_K": 300}, "method": {"name": "the phonons' Boltzmann equation with three-phonon, four-phonon and isotope scattering, and wave-like tunnelling between branches, on forces from r²SCAN", "program": "The DFT code, phono3py 4.13 and FourPhonon 1.3, with our own scripts for the force constants", "known_error": "In our test of r²SCAN near 300 K on 44 crystals that are bonded in three dimensions, it lay typically 13% above single crystals' measured values and 50% above polycrystals', and one in ten was off by a factor of 2."}, "notes": ["Se and S are ordered here on sites with like surroundings, over which a real sample may mix them at random. The conductivity is the ordered model's. Scattering by disorder is left out, so the disordered alloy's may be several times lower, above all where it mixes unlike masses.", "The conductivity is a mean over directions, for the perfect lattice as it is at 0 K, whether or not that survives to this temperature.", "The force constants were fitted to the forces in 178 randomly displaced supercells, without the long-range forces of Born charges, for which the crystal's gap in r²SCAN is too narrow.", "The strongest bonds set the cubic forces' share, which says little of a loosely held atom.", "The carriers' medians are weighted by the heat that each mode carries, and that of the free path needn't be the product of the other two. These medians follow whichever modes still carry the heat, so more scattering can raise them.", "Branches are counted from the lowest at each wavevector.", "The phonons' mesh has 1,458 wavevectors, and a listed mode's share of the heat is that of all its equivalent wavevectors together. The modes nearest Γ also stand for the longer waves that the mesh misses, so their shares, and those of the lowest frequencies, depend on the mesh. The four-phonon rates are sampled at random, so the lifetime and share of a mode that is scattered mostly that way can be far off.", "Tunnelling between branches is in the conductivity, and is left out of the shares of the heat and of the medians.", "The grains' walls are taken to scatter every phonon. The values by axis within one grain have the bulk crystal's tunnelling.", "Wavevectors q are in the reciprocal axes of the conventional cell.", "The values leave out spin–orbit coupling.", "The remaining notes are on the crystal's structure and ground state.", "r²SCAN puts Cu's and Ag's filled d levels too high, so such a compound's gap is typically 0.6 to 1.1 eV too narrow, and can close."], "structure": {"cell": {"a": 7.894, "b": 7.877, "c": 6.596, "beta": 126.21}, "sites": [["Cu", "4b", 0, 0.2351, 0], ["Hg", "2a", 0.4911, 0, 0.4839], ["Ge", "2a", 0.9815, 0, 0.4806], ["Se", "2a", 0.3548, 0, 0.7649], ["S", "2a", 0.8938, 0, 0.7505], ["S", "4b", 0.3546, 0.2751, 0.2156]], "relaxed_in": "r²SCAN", "starting_structure": "a calculated one from the Open Quantum Materials Database"}, "values": {"conductivity_W_per_m_K": 1.5, "conductivity_by_axis_W_per_m_K": {"a": 1.8, "b": 1.8, "c": 1.3}, "principal_conductivities_W_per_m_K": [1.0, 1.8, 1.8], "isotopically_pure_conductivity_W_per_m_K": 1.5, "conductivity_in_100_nm_grains_W_per_m_K": 0.97, "conductivity_by_axis_within_one_100_nm_grain_W_per_m_K": {"a": 1.1, "b": 1.1, "c": 0.85}, "frequency_below_which_heat_is_carried_in_100_nm_grains_cm-1": {"50%": 36, "90%": 100}, "percent_of_heat_by_the_lowest_three_branches_in_100_nm_grains": 56, "lattice_thermal_diffusivity_mm2_per_s": 0.83, "isochoric_heat_capacity_MJ_per_m3_K": 1.85, "heat_carriers": {"median_free_path_nm": 61, "median_speed_km_per_s": 1.8, "median_lifetime_ps": 27, "percent_of_heat_capacity_that_carries_half_the_heat": 0.27}, "frequency_below_which_heat_is_carried_cm-1": {"50%": 26, "90%": 84}, "percent_of_heat_by_frequency_cm-1": {"0 to 20": 34, "20 to 40": 37, "40 to 60": 9, "60 to 80": 9, "80 to 100": 5, "100 to 120": 2, "over 120": 4}, "percent_of_heat_by_branch": {"1": 31, "2": 25, "3": 16, "4": 6, "5": 6, "6": 4, "7 to 24": 12}, "modes_that_carry_the_most_heat": [{"branch": 1, "at": "q = (1/9, 0, 0)", "equivalent_wavevectors": 2, "frequency_cm-1": 11, "speed_km_per_s": 2.1, "lifetime_ps": 200, "percent_of_heat": 4.2}, {"branch": 1, "at": "q = (1/9, 1/9, −1/9)", "equivalent_wavevectors": 4, "frequency_cm-1": 14, "speed_km_per_s": 2.3, "lifetime_ps": 100, "percent_of_heat": 4.0}, {"branch": 1, "at": "q = (1/9, 1/9, 0)", "equivalent_wavevectors": 4, "frequency_cm-1": 14, "speed_km_per_s": 2.3, "lifetime_ps": 86, "percent_of_heat": 3.5}, {"branch": 3, "at": "q = (0, 1/9, 0)", "equivalent_wavevectors": 2, "frequency_cm-1": 21, "speed_km_per_s": 4.2, "lifetime_ps": 50, "percent_of_heat": 3.2}, {"branch": 1, "at": "q = (0, 1/9, 0)", "equivalent_wavevectors": 2, "frequency_cm-1": 8, "speed_km_per_s": 1.6, "lifetime_ps": 300, "percent_of_heat": 2.9}, {"branch": 2, "at": "q = (0, 1/9, 0)", "equivalent_wavevectors": 2, "frequency_cm-1": 12, "speed_km_per_s": 2.5, "lifetime_ps": 120, "percent_of_heat": 2.7}, {"branch": 2, "at": "q = (1/9, 1/9, 0)", "equivalent_wavevectors": 4, "frequency_cm-1": 18, "speed_km_per_s": 2.2, "lifetime_ps": 71, "percent_of_heat": 2.5}, {"branch": 2, "at": "q = (1/9, 0, −1/9)", "equivalent_wavevectors": 2, "frequency_cm-1": 12, "speed_km_per_s": 1.9, "lifetime_ps": 150, "percent_of_heat": 2.5}], "heat_capacity_weighted_anharmonic_linewidth_percent_of_frequency": 3.7, "cubic_forces_at_classical_thermal_displacements_percent_of_harmonic": 23, "four_phonon_percent_of_heat_carrying_phonons_scattering": 24, "tunnelling_percent_of_conductivity": 7}, "ground_state": {"method": "r²SCAN", "program": "dft", "energy_above_hull_meV_per_atom": 24, "magnetic_order": "none"}, "notes_on_the_results": {"notes": ["The direction of the lowest principal value lies along the normal to a and b.", "The conductivity would be 34% higher without four-phonon scattering, and 1% lower in the relaxation-time approximation.", "Our own correction for the longest sound waves, which phono3py's mesh samples poorly, gives 16% of the conductivity.", "Tunnelling isn't calculated again for the mean values without four-phonon scattering, with one isotope of each element and in grains, but is held at 0.11 W/(m K).", "By the fitted force constants, the lowest optical mode at Γ is 40 cm⁻¹, moving the atoms mostly along b, with 51% of its kinetic energy on Hg, 29% on Cu and 13% on Se; and the lowest mode of the waves that double the cell, at q = (0, 0, 1/2), is 33 cm⁻¹, moving the atoms mostly along b, with 83% of its kinetic energy on Hg. Under 40 cm⁻¹ the fit can be off by tens of cm⁻¹, and can hide a weak instability.", "A separate calculation of its harmonic spectrum, by frozen waves, found no imaginary mode at its own wavevectors."]}, "run_times": {"this_property": ["Drawing of randomly displaced supercells: 1 s on 4 vCPUs (AMD EPYC).", "r²SCAN single point, 182 runs: from 14 s (24 atoms, 48 k-points) to 80 s (40 atoms, 72 k-points) on 16 vCPUs, summing to 85 min.", "phono3py and FourPhonon, phonon Boltzmann transport with three-phonon scattering and randomly sampled four-phonon processes, after a fit of force constants to given forces (8 atoms, 1,458 three-phonon q-points): 4.5 min on 16 vCPUs (AMD EPYC).", "Together these used 24 vCPU-hours."]}}